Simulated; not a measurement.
{"formula": "Mg3Pd", "space_group": "Cmcm", "property": "Bader charges", "method": {"name": "r²SCAN, with Bader's analysis of the density", "program": "our DFT code", "known_error": "In our tests on over 100 crystals, our DFT code's and VASP's mean charges of an element differed by 0.01 e in the median, and by about 0.3 e at most, in perchlorates, where our DFT code's match a calculation with all the electrons."}, "notes": ["Sites are numbered by element in the order of the structure's list, and are given only where an element's atoms differ by 0.05 e or more.", "A Bader charge is not an oxidation state: in a salt it's usually smaller, and in an alloy it also counts how the atoms share the space.", "Our own script averages the atoms' charges, and gives any maximum of the density on a bond between two like atoms of a non-metal or metalloid to those atoms.", "Electrons between the atoms, as in an electride, count as an atom's unless the density has a maximum there."], "caution": "The crystal's structure or ground state is in some doubt; see the notes after the results.", "values": {"mean_charges_e": {"Mg": 1.28, "Pd": -3.84}, "charges_of_unlike_sites_e": {"Mg1": 1.39, "Mg2": 1.23}, "mean_basin_volumes_Å3": {"Mg": 9.7, "Pd": 49.6}}, "structure": {"cell": {"a": 3.902, "b": 9.848, "c": 8.205}, "sites": [["Mg", "4c", 0, 0.0531, 0.25], ["Mg", "8f", 0, 0.3531, 0.0614], ["Pd", "4c", 0, 0.7503, 0.25]], "relaxed_in": "r²SCAN", "starting_structure": "a calculated one from the Alexandria database"}, "ground_state": {"method": "r²SCAN", "program": "our DFT code", "energy_above_hull_meV_per_atom": 35, "magnetic_order": "none"}, "notes_on_the_results": {"notes": ["The remaining notes are on the crystal's structure and ground state.", "Another structure of this formula, a measured one (COD 8102899) in space group P6_3cm, lies 32 meV per atom below the crystal."]}, "run_times": {"this_property": ["Our DFT code, r²SCAN single point with Bader charges (8 atoms, 600 k-points): 40 s on 4 vCPUs (Intel Xeon)."]}}